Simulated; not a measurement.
{"formula": "BaVSi2O7", "space_group": "I4/m", "property": "relaxed structure and formation energy", "method": {"name": "r²SCAN+U (U = 1 eV on V)", "program": "dft", "known_error": "On oxides and halides with a U in our tests, it missed measured formation enthalpies by 0.03 eV per atom and volumes by 1% on average. Its competing phases and elements may have used any of our builds. Put on one zero, their energies agreed within 0.13 meV per atom in nine of ten, but about one magnetic run in fifty ended in another state."}, "notes": ["The hull is built from a list of measured and predicted phases of these elements, in the same method. Most of those were relaxed by a learned potential and then loosely by DFT, which in a few left the potential's cell as it was.", "The energies of the metals with a U, and of O₂, F₂ and Cl₂, each have a shift that is fitted to measured formation enthalpies.", "A label such as O1 counts that element's sites, in the structure's order.", "The formation energy is relative to bcc Ba, V's fitted energy, diamond Si and O₂'s fitted energy.", "A real form can lie above another if it is made at high pressure or temperature. DFT can also misrank two forms, as r²SCAN puts rutile above anatase, and hcp Co above bcc.", "In our tests on six oxides and oxyhalides of Ti or V with one d electron, the gap in r²SCAN with a U was 0.1 to 0.7 eV too narrow in three, but about 0.8 too wide in the three whose measured gaps are only 0.1 to 0.2 eV.", "r²SCAN+U can choose the wrong magnetic order, or give one to a crystal that really has none.", "A U can give moments to a compound with one d electron that really has none, as it does the metal SrVO₃, and VO₂, whose ions really pair."], "caution": "Some of these results are doubtful; see the notes after them.", "values": {"formation_energy_eV_per_atom": -3.069, "energy_above_hull_meV_per_atom": 10, "band_gap_eV": 2.53, "gap_is_direct": true, "least_direct_gap_eV": 2.53, "density_g_per_cm3": 4.14, "volume_Å3_per_atom": 12.99, "magnetic_order": "antiferromagnetic", "kind_of_order_is_decided_in_this_method": true, "net_moment_μB_per_formula_unit": 0.0, "dimensions_of_bonding": 3, "is_polar": false, "nearest_neighbours_Å": {"V–O": 1.6, "Si–O": 1.61, "Ba–O": 2.77}, "neighbours": {"Ba": "12 O (4 at 2.77, 4 at 3.20 and 4 at 3.29 Å) [4 more O at 3.58 Å]", "V": "5 O (1 at 1.60 and 4 at 1.96 Å) [VO₅ square pyramid]", "Si": "4 O (2 at 1.61, 1 at 1.62 and 1 at 1.63 Å) [SiO₄ tetrahedron, angles 106 to 114°]", "O1": "1 V at 1.60 Å", "O2": "2 Si at 1.62 and 1.63 Å (157° apart) and 2 Ba at 3.29 Å", "O3": "1 Si at 1.61 Å, 1 V at 1.96 Å (Si–O–V 136°) and 2 Ba at 2.77 and 3.20 Å"}, "shortest_distances_of_other_pairs_Å": {"Si–Si": 3.18, "V–Si": 3.31, "V–V": 3.67, "Ba–V": 3.68, "Ba–Si": 3.7}, "lowest_mixture_of_other_formulas": [{"formula": "SiO2", "space_group": "P3_221", "share_of_atoms": 0.382, "formation_energy_eV_per_atom": -3.12, "structure_is_from": "the Materials Project"}, {"formula": "Ba3V2O8", "space_group": "R-3m", "share_of_atoms": 0.236, "formation_energy_eV_per_atom": -3.077, "structure_is_from": "the Materials Project"}, {"formula": "Ba2VSi2O8", "space_group": "P4bm", "share_of_atoms": 0.236, "formation_energy_eV_per_atom": -3.171, "structure_is_from": "the Materials Project"}, {"formula": "V2SiO5", "space_group": "Fddd", "share_of_atoms": 0.145, "formation_energy_eV_per_atom": -2.754, "structure_is_from": "Alexandria"}], "energy_above_that_mixture_meV_per_atom": 0}, "measured": ["Measurements find no magnetic order, down to 2 K, from the magnetic susceptibility, on a powder (with the V⁴⁺ spins paired into singlets; Vasiliev et al., Physical Review B, 2013).", "Measured on BaVO(SiO3)2 (suzukiite, Ama2): density 4.03 g/cm³ (from X-ray cell; natural, contains about 3.2% SrO).", "Measured on BaVSi2O7 (suzukiite): density 4 g/cm³."], "structure": {"cell": {"a": 7.063, "c": 11.458}, "sites": [["Ba", "4d", 0, 0.5, 0.25], ["V", "4e", 0, 0, 0.1601], ["Si", "8h", 0.2586, 0.2918, 0], ["O", "4e", 0, 0, 0.3001], ["O", "8h", 0.2289, 0.5202, 0], ["O", "16i", 0.1623, 0.214, 0.1183]], "relaxed_in": "r²SCAN+U (U = 1 eV on V)", "before_relaxation": {"source": "a calculated one from the Materials Project", "space_group": "I4/m", "cell": {"a": 7.166, "c": 11.636}, "sites": [["Ba", "4d", 0, 0.5, 0.25], ["V", "4e", 0, 0, 0.1578], ["Si", "8h", 0.2684, 0.2836, 0], ["O", "4e", 0, 0, 0.2993], ["O", "8h", 0.2294, 0.5093, 0], ["O", "16i", 0.178, 0.2022, 0.1182]]}}, "notes_on_the_results": {"notes": ["DFT reaches this structure both by itself and after a learned potential has taken the relaxation's first steps. No distortion of lower symmetry was looked for, except any that an order of spins or orbitals brings, so the crystal may be unstable against one.", "Through its 12 O, Ba shares edges with 6 Ba, 4 V and 8 Si. Through its 5 O, V shares edges with 4 Ba, and corners with 4 Si. Through its 4 O, Si shares edges with 4 Ba, and corners with 2 V and 2 Si (Si–O–Si 157°).", "The crystal lies 10 meV per atom above another structure of this formula, one from the Materials Project in space group Cmcm. That structure has a formation energy of −3.079 eV per atom and 13.2 Å³ per atom, and is listed with 22 atoms in its primitive cell. On its own mesh of k-points, that structure's gap is 2.8 eV in r²SCAN+U (a full calculation may find another magnetic order, and a gap that differs by about 1 eV).", "The relaxed crystal is itself among the listed phases, one from the Materials Project, and the Materials Project or the COD lists a sample in its space group.", "Occupations of the d shells' natural orbitals, out of 1 for each spin, with U = 1 eV on V: V, majority 0.99, 0.36, 0.29 × 2, 0.23 and minority 0.31, 0.24 × 2, 0.23, 0.09.", "The electrons with a U may settle in several states, and this is the lowest that a search found in this cell.", "The band gap is direct, at the zone-boundary point k = (0, 0, 1). The conduction bands are as low at the zone-boundary point k = (0.5, 0.5, 0), to within 0.01 eV. Here k is in the reciprocal axes of the conventional cell."]}, "run_times": {"relaxation_and_ground_state": ["r²SCAN+U single point, 10 runs (22 atoms): from 8 s (32 k-points, light settings) to 23 s (4×4×4 k-mesh, spin-polarised, light settings) on 4 vCPUs, summing to 2.8 min.", "r²SCAN+U single point, 8 runs (spin-polarised): from 8 s (44 atoms, 16 k-points, light settings) to 23 s (22 atoms, 128 k-points) on 16 vCPUs (AMD EPYC), summing to 1.9 min.", "r²SCAN+U search for the lowest filling of the orbitals, 3 runs (22 atoms, 2×2×2 k-mesh, spin-polarised, light settings): 15 to 21 s each on 4 vCPUs (AMD EPYC), summing to 56 s.", "r²SCAN+U relaxation, 2 runs (22 atoms, spin-polarised, 7 steps): 11 s (3×3×3 k-mesh) and 16 s (32 k-points) on 16 vCPUs (AMD EPYC).", "r²SCAN+U single point with band energies, 2 runs (22 atoms, 128 k-points, spin-polarised): 27 s (bands at 25 k-points) and 48 s (bands at 54 k-points) on 16 vCPUs (AMD EPYC).", "Together these used 72 vCPU-minutes."]}}